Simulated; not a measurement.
{"formula": "C4H8Cl2CoO2", "space_group": "C2/c", "property": "magnetic ordering temperature, exchange couplings and magnons", "method": {"name": "r²SCAN+rVV10 fit to collinear orders' energies, with a classical Monte Carlo", "program": "The DFT code and UppASD 6.0.2", "known_error": "On insulators in our tests, it came within a quarter of the measured ordering temperature for 8 of 17, and was mostly too high."}, "notes": ["These values belong to the calculated collinear order, which may well not be the real one, and another order would have others.", "The couplings are from the energies of collinear orders, with the relaxed crystal held. 10 runs were made, in cells of up to 68 atoms. The k-meshes have 18 to 30 points.", "The Curie–Weiss temperature is much rougher than an ordering temperature, and can have the wrong sign where couplings compete.", "A coupling's neighbours are the number of such pairs that an atom of its first site has, on average.", "With the same couplings, quantum spins S would have mean-field and Curie–Weiss temperatures (S + 1)/S times as large as these classical ones.", "The remaining notes are on the crystal's structure and ground state.", "Without a U, the gap in r²SCAN+rVV10 of a compound with moments on an open d shell can be several times too narrow.", "r²SCAN+rVV10 can choose the wrong magnetic order, or give one to a crystal that really has none."], "caution": "Some of these results are doubtful; see the notes after them.", "values": {"curie_temperature_K": 1.5, "mean_field_temperature_K": 3.2, "curie_weiss_temperature_K": 3.2, "model_keeps_the_order": true, "magnon_bandwidth_meV": 0.98, "spin_wave_stiffness_meV_Å2": 1.4, "exchange_stiffness_pJ_per_m": 0.01, "mean_spins_with_what_they_induce_μB": {"Co": 3.0}, "chief_couplings": [{"pair": "Co–Co", "distance_Å": 3.52, "neighbours": 2, "J_meV": 0.32}, {"pair": "Co–Co", "distance_Å": 6.37, "neighbours": 2, "J_meV": 0.05}, {"pair": "Co–Co", "distance_Å": 7.05, "neighbours": 2, "J_meV": 0.05}]}, "structure": {"cell": {"a": 8.14, "b": 13.801, "c": 6.37, "beta": 103.77}, "sites": [["Co", "4e", 0, 0.0543, 0.25], ["H", "8f", 0.0495, 0.2467, 0.0378], ["H", "8f", 0.1128, 0.2165, 0.695], ["H", "8f", 0.1267, 0.3922, 0.6164], ["H", "8f", 0.1461, 0.3663, 0.3495], ["C", "8f", 0.0866, 0.2425, 0.5282], ["C", "8f", 0.1697, 0.3389, 0.5154], ["O", "8f", 0.1504, 0.1712, 0.4025], ["Cl", "8f", 0.1772, 0.0589, 0.9861]], "relaxed_in": "r²SCAN+rVV10", "starting_structure": "a measured one from the Crystallography Open Database"}, "ground_state": {"method": "r²SCAN+rVV10", "program": "dft", "energy_above_hull_meV_per_atom": 171, "magnetic_order": "ferromagnetic", "kind_of_order_is_decided_in_this_method": false}, "notes_on_the_results": {"notes": ["They are fitted to E = −Σ J e·e over pairs of unit vectors, so a positive J favours parallel spins. There are 3 couplings, out to 7.1 Å, which take in those of longer bonds. The fit misses the energies by 0.03 meV per spin, where those energies span 0.77 meV per spin. So large a misfit could hide weak couplings that matter, so the results are rough.", "All of one atom's couplings add up to: Co +0.84 meV.", "In the model this order is stable against every small turn, so no spiral, canting or other order lies lower.", "The magnons are from linear spin-wave theory without anisotropy. Their stiffness is the geometric mean of three principal values that run from 0.49 to 3.8 meV Å².", "The remaining notes are on the crystal's structure and ground state.", "The magnetic order is undecided, since the lowest states are too close to rank with confidence."]}, "run_times": {"this_property": ["r²SCAN+rVV10 single point, 10 runs (spin-polarised): from 16 s to 32 s (both of those: 34 atoms, 30 k-points) on 16 vCPUs (AMD EPYC), summing to 3.9 min.", "UppASD, classical Heisenberg Monte Carlo temperature scan with the model's ground state and spin waves (2 spins and 6 couplings per cell, supercells of some thousands of spins): 25 s on 16 vCPUs (AMD EPYC).", "Together these used 69 vCPU-minutes."]}}